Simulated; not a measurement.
{"material": "perovskite BaTiO₃ with 2 Sr for Ba and 2 Hf for Ti in 8 formula units, with its cations in a quasi-random order, stress-free", "wanted": "its permittivity, soft modes and gap, as a capacitor's dielectric", "series": ["perovskite BaTiO₃ with 2 Sr for Ba and 2 M for Ti in 8 formula units, with its cations in a quasi-random order, stress-free: M changes", "perovskite BaTiO₃ with 2 Sr for Ba in 8 formula units, made neutral, with its cations in a quasi-random order, stress-free: what makes it neutral changes", "perovskite BaTiO₃ with n times 1 Sr for Ba and 1 Hf for Ti, with its cations in a quasi-random order, stress-free: the share changes", "perovskite BaTiO₃ with 2 M for Ba and 2 Hf for Ti in 8 formula units, with its cations in a quasi-random order, stress-free: M changes", "perovskite ATiO₃ with 2 Sr for A and 2 Hf for Ti in 8 formula units, with its cations in a quasi-random order, stress-free: A changes"], "method": "Plane-wave PAW DFT in VASP 6.6.1 (a patched build, r10), at 0 K and without spin, in a neutral periodic cell, Ba₆Sr₂Ti₆Hf₂O₂₄. It has a cutoff of 600 eV, mostly the GW potentials, a correction for Pulay stress, and 8 k-points, moved a quarter of a step off Γ. Its cations' order is the one in that cell whose pair correlations are nearest to a random alloy's. The learned potential PET-MAD searched for distortions from 34 shaken starts, and PBEsol relaxed its lowest 3 minima and went on from the lowest. As the cell repeats, its added Sr and Hf atoms form endless rows of sites under 4 Å apart. Each functional relaxed the atoms and the lattice itself, and went on downhill wherever a vibration at Γ was unstable, alone or with a strain, whose stiffness was taken from the learned potential. So only distortions with this cell's period were tried. PBEsol then relaxed the cell again from the forms into which a field of 1 MV/cm, in any functional, had switched it while storing under a quarter of its work. The forms that the field gave in r²SCAN+rVV10 and the LDA were also relaxed in their own functional. The other functionals relaxed PBEsol's lowest too, and each kept its own lowest. Force constants are by central differences: along all 117 directions in PBEsol, and along the soft and polar ones (18 in r²SCAN+rVV10 and 18 in the LDA) in the others, with PBEsol's between the rest. Optical permittivities and Born charges are by perturbation theory, which VASP doesn't have for meta-GGAs. So each permittivity that is labelled r²SCAN+rVV10 has that functional's structure and forces, but PBEsol's optical part and Born charges on that structure. For fields of 1 MV/cm, the atoms are relaxed at fixed strain under the field's forces on their zero-field Born charges, with the symmetry that the field leaves. Gaps are on a finer mesh through Γ. A hybrid's is for the r²SCAN+rVV10 structure, as PBEsol's gap there plus the hybrid's change from it on a coarse mesh. The dielectric-dependent hybrid is PBE0 with its share of exact exchange set to 1 over PBEsol's mean optical permittivity there.", "definitions": "Permittivities are relative and at fixed strain, for one domain with classical ions at 0 K, and have no part from moving walls, hopping defects or carriers. a, b and c are the conventional axes of the ideal perovskite structure, as this cell deforms them. Where it shears them, values along a, b and c are along the three perpendicular directions that lie nearest to them. A mean is a third of the trace. A numerical range is for every force constant being 0.1 eV/Å² stiffer or softer, and a permittivity is given as over a value where a direction that carries a dipole is too flat to resolve. The permittivity between two fields is the change in electric displacement over the change in field, each applied to the relaxed cell. An axis's soft mode is the lowest transverse vibration that gives at least a tenth of the ions' permittivity along it, or else the one that gives most. Where several give about a tenth, a slight change in the forces can change which that is. A negative frequency is an imaginary one. A polar distortion is one that allows a polarisation which the ions on their ideal sites wouldn't, and may be only a dopant's off-centring. Shifts are from the nearest ideal sites, less the anions' mean shift. Their polarisation has no part from the electrons, and includes that of the atoms that move around a dopant or vacancy, which isn't ferroelectricity. Space groups hold within 0.012 Å, and coordinations are Hoppe's effective ones. A cell's framework is the bonds of the cations on Ti's sites, up to 1.3 times each one's mean length. The cell counts as its phase while it keeps most of the ideal framework's bonds, gains few others, and keeps roughly its shape, so it may be tilted, distorted, or rebuilt around a dopant.", "known_errors": ["Against measurements, where the first method is judged by marks that were set beforehand. In these checks alone, a cell with any polar distortion counts as having a 1/ε of 0, since none of the measured crystals is ferroelectric.", "1/ε of titanates and KTaO₃ at room temperature, in r²SCAN+rVV10, PBEsol and the LDA: 5 values are off by a mean 46%, 61% and 32%, or with signs −43%, −61% and −12% (mark 20%). That misses. Scored again afterwards, with each polar cell's own permittivity: 5 values are off by a mean 36%, 42% and 32%, or with signs −33%, −41% and −12%.", "1/ε of rutile, titanates and BaZrO₃ under 50 K, in r²SCAN+rVV10, PBEsol and the LDA: 6 values are off by a mean 32%, 49% and 31%, or with signs −27%, −49% and −2.7% (mark 20%). That misses.", "1/ε between undoped oxides or their axes, in r²SCAN+rVV10, PBEsol and the LDA: 20 changes are off by 23%, 24% and 26% of their mean size (mark 50%); the sign is right in 20, 20 and 20 of 20 (mark 80%). That passes. Scored again afterwards, with each polar cell's own permittivity: 20 changes are off by 24%, 26% and 26% of their mean size; the sign is right in 20, 19 and 20 of 20.", "1/ε with doping or alloying, in rutile, perovskites and MgO, where Al in rutile has only a sign, in r²SCAN+rVV10, PBEsol and the LDA: 7 changes are off by 132%, 122% and 136% of their mean size (mark 50%); the sign is right in 8, 5 and 7 of 10 (mark 80%). That misses. Scored again afterwards, with each polar cell's own permittivity: 7 changes are off by 62%, 72% and 63% of their mean size; the sign is right in 8, 6 and 7 of 10.", "Whether a crystal, alloy or strained film is ferroelectric when cold, in r²SCAN+rVV10, PBEsol and the LDA: it's right in 17, 15 and 17 of 19 (mark 80%). That passes.", "SrTiO₃'s permittivity between ±1 MV/cm at room temperature, from a fit that is probably extrapolated, and which of two directions in rutile a field lowers more, in r²SCAN+rVV10, PBEsol and the LDA: 1 value is off by 39%, 54% and 17%, or with signs 39%, 54% and 17% (mark 30%); the sign is right in 1, 1 and 1 of 1 (mark 100%). That misses.", "Undoped oxides' soft modes at room temperature, in r²SCAN+rVV10, PBEsol and the LDA: 11 values are off by a mean 17%, 27% and 15%, or with signs −14%, −27% and −9% (mark 15%). That misses.", "Undoped oxides' lattice constants at room temperature, in r²SCAN+rVV10, PBEsol and the LDA: 12 values are off by a mean 0.2%, 0.3% and 1.2%, or with signs −0.2%, −0.3% and −1.2% (mark 0.5%). That passes.", "Undoped oxides' optical permittivity, which for the first method is PBEsol's on its structure, in r²SCAN+rVV10, PBEsol and the LDA: 7 values are off by a mean 15%, 16% and 15%, or with signs 15%, 16% and 15% (mark 10%). That misses.", "Undoped oxides' gaps, mostly optical ones, in HSE06, the dielectric-dependent hybrid, r²SCAN+rVV10, PBEsol and the LDA: 18 values are off by a mean 8%, 6%, 29%, 42% and 40%, or with signs −2.6%, 3.0%, −29%, −42% and −40% (mark 10%); 11 changes are off by 38%, 20%, 38%, 48% and 43% of their mean size (mark 50%); the sign is right in 10, 11, 10, 9 and 10 of 11 (mark 80%). That passes.", "A ferroelectric cell's permittivity is that of one frozen domain. So a dopant or strain that makes it more polar can lower it here, and yet raise it at room temperature, by bringing the Curie point nearer. No such permittivity has a check against measurements.", "A finer k-mesh moved a soft mode's force constant by up to 0.1 eV/Å² in rutile, anatase and SrTiO₃, which is about 3% of a permittivity of 100, and 30% of one of 1,000. Equivalent axes can differ by as much. Four cases were repeated whole on finer meshes, which moved their gaps by under 1%.", "In the first 63 repeats in Quantum ESPRESSO, with other potentials, PBEsol's 1/ε differed by a median 3%. Soft crystals differed more: KTaO₃'s permittivity was about 330 here and 2,500 there, and BaO's 109 and 75.", "A doped cell is one arrangement, and not an average over them. So the arrangement, and the cell's shape, can decide the sign of a change, and of a trend with the share.", "The learned potential slightly favours polar forms. Of the first 135 cells that were searched again from another seed, two ended lower, by 1 and 4 meV per formula unit. "], "doubts": ["Some of these results are doubtful; see the notes after them."], "static_permittivity_along_a_b_c": {"r²SCAN+rVV10": [29.9, 50.6, 50.6], "PBEsol": [32.4, 57.0, 57.0], "LDA": [36.0, 72.7, 72.7]}, "mean_static_permittivity": {"r²SCAN+rVV10": 43.7, "PBEsol": 48.8, "LDA": 60.4}, "principal_static_permittivities": {"r²SCAN+rVV10": [27.7, 50.6, 52.8], "PBEsol": [30.0, 57.2, 59.2], "LDA": [33.5, 73.0, 74.8]}, "optical_permittivity_along_a_b_c": {"PBEsol on the r²SCAN+rVV10 structure": [5.27, 5.55, 5.55], "PBEsol": [5.26, 5.55, 5.55], "LDA": [5.39, 5.68, 5.68]}, "along c (the most polarisable axis in PBEsol)": {"static_permittivity's_numerical_range": {"r²SCAN+rVV10": [49.4, 51.9], "PBEsol": [55.3, 58.9], "LDA": [69.9, 75.7]}, "permittivity_between_fields_of_±1_MV_per_cm": {"r²SCAN+rVV10": 55.1, "PBEsol": 65.5, "LDA": 172}, "polarisation_gained_in_each_field_uC_per_cm2": {"r²SCAN+rVV10": [4.0, 5.58], "PBEsol": [4.49, 6.93], "LDA": [5.25, 24.95]}, "energy_stored_in_each_field_J_per_cm3": {"r²SCAN+rVV10": [1.93, 3.08], "PBEsol": [2.17, 4.02], "LDA": [2.47, 5.73]}}, "soft_mode_along_a_b_c_per_cm": {"r²SCAN+rVV10": [160, 193, 193], "PBEsol": [144, 152, 152], "LDA": [154, 180, 180]}, "its_share_of_the_ions'_permittivity": {"r²SCAN+rVV10": [0.32, 0.13, 0.13], "PBEsol": [0.11, 0.11, 0.11], "LDA": [0.34, 0.21, 0.21]}, "the_cell's_lowest_and_highest_optical_vibration_per_cm": {"PBEsol": [60, 847]}, "gap_eV": {"r²SCAN+rVV10": 2.84, "PBEsol": 2.42, "LDA": 2.33, "HSE06": 3.97, "dielectric-dependent hybrid": 4.1}, "dielectric-dependent_hybrid's_share_of_exact_exchange": 0.183, "space_group": {"r²SCAN+rVV10": "Cm, with a polar distortion", "PBEsol": "Cm, with a polar distortion", "LDA": "Cm, with a polar distortion"}, "a_b_c_A": {"r²SCAN+rVV10": [4.078, 4.008, 4.008], "PBEsol": [4.074, 3.997, 3.997], "LDA": [4.027, 3.961, 3.961]}, "angles_deg": {"r²SCAN+rVV10": [90.1, 90.2, 89.8], "PBEsol": [90.1, 90.2, 89.8], "LDA": [90.1, 90.2, 89.8]}, "volume_per_formula_unit_A3": {"r²SCAN+rVV10": 65.5, "PBEsol": 65.07, "LDA": 63.2}, "mean_polar_shift_of_Ti_along_a_b_c_A": {"r²SCAN+rVV10": [-0.163, -0.063, 0.063], "PBEsol": [-0.17, -0.064, 0.064], "LDA": [-0.151, -0.049, 0.049]}, "polarisation_of_the_ions'_shifts_by_formal_charges_uC_per_cm2": {"r²SCAN+rVV10": 20.2, "PBEsol": 21.7, "LDA": 19.2}, "mean_angle_at_the_anions_that_join_octahedra_deg": {"r²SCAN+rVV10": 173.2, "PBEsol": 172.9, "LDA": 173.7}, "what_explains_them_in_r²SCAN+rVV10": {"by_element": {"Sr": {"mean_bond_A": 2.795, "shortest_bond_A": 2.674, "coordination": 11.4, "largest_shift_A": 0.18, "mean_PBEsol_born_charge_along_a_b_c_e": [2.61, 2.58, 2.58]}, "Ba": {"mean_bond_A": 2.858, "shortest_bond_A": 2.772, "coordination": 11.9, "largest_shift_A": 0.11, "mean_PBEsol_born_charge_along_a_b_c_e": [2.83, 2.75, 2.75]}, "Ti": {"mean_bond_A": 1.937, "shortest_bond_A": 1.835, "coordination": 5.0, "largest_shift_A": 0.21, "mean_PBEsol_born_charge_along_a_b_c_e": [5.5, 6.13, 6.13]}, "Hf": {"mean_bond_A": 2.063, "shortest_bond_A": 2.026, "coordination": 6.0, "largest_shift_A": 0.06, "mean_PBEsol_born_charge_along_a_b_c_e": [5.98, 6.6, 6.6]}, "O": {"largest_shift_A": 0.09, "mean_PBEsol_born_charge_along_a_b_c_e": [-2.8, -2.99, -2.99]}}, "framework's_bonds": {"ideal": 48, "lost": 0, "new": 0}, "valence_edge": {"over_the_mean_potential_at_the_oxygen_cores_eV": 122.07, "elements'_shares": {"O": 0.99}}, "conduction_edge": {"over_the_mean_potential_at_the_oxygen_cores_eV": 124.91, "elements'_shares": {"Ti": 0.84, "Hf": 0.07, "O": 0.07}}}, "changes": {"from": "perovskite BaTiO₃, stress-free", "1000 over the mean static permittivity": {"r²SCAN+rVV10": 2.4, "PBEsol": 2.6, "LDA": 5.3, "methods_agree_on_the_sign": "yes"}, "the permittivity between fields of ±1 MV/cm along the most polarisable axis": {"r²SCAN+rVV10": 1.7, "PBEsol": -0.9, "LDA": -87.0, "methods_agree_on_the_sign": "too close to tell"}, "the gap, in eV": {"r²SCAN+rVV10": 0.09, "PBEsol": 0.1, "LDA": 0.2, "HSE06": 0.1, "dielectric-dependent hybrid": 0.22, "methods_agree_on_the_sign": "yes"}}, "r²SCAN+rVV10_structure": {"cell_A": [[8.156, 0.014, -0.014], [0.014, 8.015, -0.008], [-0.014, -0.008, 8.015]], "fractional_positions": {"Sr": "0.9887 0.9924 0.0076; 0.4887 0.9924 0.0076", "Ba": "0.9958 0.9936 0.4984; 0.9958 0.5016 0.0064; 0.9957 0.5031 0.4969; 0.4958 0.9936 0.4984; 0.4958 0.5016 0.0064; 0.4957 0.5031 0.4969", "Ti": "0.2349 0.2367 0.2476; 0.2370 0.7442 0.2558; 0.2349 0.7524 0.7633; 0.7349 0.2367 0.2476; 0.7370 0.7442 0.2558; 0.7349 0.7524 0.7633", "Hf": "0.2506 0.2488 0.7512; 0.7506 0.2488 0.7512", "O": "0.2568 0.2488 0.0082; 0.0101 0.2459 0.2461; 0.2545 0.0026 0.2426; 0.2544 0.2512 0.4901; 0.0022 0.2461 0.7539; 0.2568 0.9918 0.7512; 0.2545 0.7574 0.9974; 0.0086 0.7571 0.2429; 0.2521 0.5088 0.2464; 0.2521 0.7536 0.4912; 0.0101 0.7539 0.7541; 0.2544 0.5099 0.7488; 0.7568 0.2488 0.0082; 0.5101 0.2459 0.2461; 0.7545 0.0026 0.2426; 0.7544 0.2512 0.4901; 0.5022 0.2461 0.7539; 0.7568 0.9918 0.7512; 0.7545 0.7574 0.9974; 0.5086 0.7571 0.2429; 0.7521 0.5088 0.2464; 0.7521 0.7536 0.4912; 0.5101 0.7539 0.7541; 0.7544 0.5099 0.7488"}}, "notes_on_the_results": {"doubts": ["In the LDA a field of 1 MV/cm seems to switch the cell to another polarisation or form, which may even lie slightly lower, so the permittivity between the fields includes that jump, and may not be reversible.", "In r²SCAN+rVV10, PBEsol and the LDA the cell is polar, so its permittivity may be a frozen ferroelectric's, and far from that at room temperature."]}, "run_times": ["a search with the learned potential PET-MAD, 3 runs (20 to 40 atoms): 61 to 291 s each on 16 vCPUs (AMD EPYC).", "PBEsol relaxation in VASP, 7 runs (40 atoms): 375 to 905 s each on 32 vCPUs (AMD EPYC, Intel Xeon).", "PBEsol forces on displaced atoms in VASP, 11 runs (40 atoms): 1,658 to 2,758 s each on 32 vCPUs (AMD EPYC, Intel Xeon).", "r²SCAN+rVV10 relaxation in VASP, 4 runs (40 atoms): 1,441 to 1,737 s each on 32 vCPUs (AMD EPYC, Intel Xeon).", "PBEsol permittivity and Born charges by perturbation theory in VASP, 4 runs (40 atoms): 1,792 to 3,240 s each on 32 vCPUs (AMD EPYC, Intel Xeon).", "r²SCAN+rVV10 forces on displaced atoms in VASP, 11 runs (40 atoms): 701 to 1,731 s each on 32 vCPUs (AMD EPYC, Intel Xeon).", "r²SCAN+rVV10 relaxation under constant forces in VASP, 9 runs (40 atoms): 1,027 to 2,517 s each on 32 vCPUs (AMD EPYC, Intel Xeon).", "PBEsol relaxation under constant forces in VASP, 4 runs (40 atoms): 398 to 760 s each on 32 vCPUs (AMD EPYC, Intel Xeon).", "LDA relaxation in VASP, 4 runs (40 atoms): 356 to 1,239 s each on 32 vCPUs (AMD EPYC, Intel Xeon).", "LDA forces on displaced atoms in VASP, 7 runs (40 atoms): 258 to 2,878 s each on 32 vCPUs (AMD EPYC, Intel Xeon).", "LDA permittivity and Born charges by perturbation theory in VASP, 2 runs (40 atoms): 1,377 to 2,055 s each on 32 vCPUs (AMD EPYC).", "LDA relaxation under constant forces in VASP, 5 runs (40 atoms): 363 to 1,373 s each on 32 vCPUs (AMD EPYC).", "r²SCAN+rVV10 levels on a fine mesh in VASP (40 atoms): 1,254 s on 32 vCPUs (AMD EPYC).", "PBEsol levels on a fine mesh in VASP, 2 runs (40 atoms): 465 to 513 s each on 32 vCPUs (Intel Xeon).", "LDA levels on a fine mesh in VASP (40 atoms): 1,346 s on 32 vCPUs (Intel Xeon).", "HSE06 single point in VASP, 3 runs (20 to 40 atoms): 410 to 1,901 s each on 32 vCPUs (AMD EPYC).", "dielectric-dependent hybrid single point in VASP (40 atoms): 1,118 s on 32 vCPUs (AMD EPYC).", "PBEsol relaxation in VASP, 6 runs (20 atoms): 121 to 265 s each on 16 vCPUs (AMD EPYC, Intel Xeon).", "PBEsol forces on displaced atoms in VASP, 4 runs (20 atoms): 451 to 845 s each on 16 vCPUs (AMD EPYC, Intel Xeon).", "r²SCAN+rVV10 relaxation in VASP, 2 runs (20 atoms): 628 to 967 s each on 16 vCPUs (AMD EPYC).", "PBEsol permittivity and Born charges by perturbation theory in VASP, 2 runs (20 atoms): 544 to 1,120 s each on 16 vCPUs (AMD EPYC, Intel Xeon).", "r²SCAN+rVV10 forces on displaced atoms in VASP, 4 runs (20 atoms): 690 to 859 s each on 16 vCPUs (AMD EPYC).", "LDA relaxation in VASP, 2 runs (20 atoms): 174 to 301 s each on 16 vCPUs (AMD EPYC, Intel Xeon).", "LDA forces on displaced atoms in VASP, 4 runs (20 atoms): 120 to 584 s each on 16 vCPUs (AMD EPYC).", "PBEsol levels on a fine mesh in VASP, 2 runs (20 atoms): 229 to 291 s each on 16 vCPUs (AMD EPYC)."]}